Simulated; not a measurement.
{"formula": "C9H3N3", "space_group": "C2/c", "property": "refractive index and optical absorption", "method": {"name": "r²SCAN+rVV10 by independent particles, moved to HSE06's gap, without excitons, local fields, phonons or spin–orbit coupling", "program": "dft", "known_error": "In our tests on three crystals of molecules or rare-gas atoms the refractive index was 6 to 9% too high, partly because their relaxed cells are denser than the measured ones."}, "notes": ["Local fields, which are strong in a molecule or a molecular ion, would lower the index most along its bonds, and can halve the birefringence.", "The onsets rest on HSE06's gap, which is too narrow in such crystals, and leave out excitons, which lower a real edge and so take back much of that error, or reverse it. In our two tests, that gap lay 0.3 and 0.4 eV above the measured edge of absorption.", "Coordinates of k are in the reciprocal axes of the conventional cell.", "The remaining notes are on the crystal's structure and ground state.", "In a crystal of molecules, the gap in r²SCAN+rVV10 was typically 35 to 45% narrower than by G₀W₀ in our tests."], "structure": {"cell": {"a": 14.027, "b": 8.476, "c": 7.296, "beta": 118.19}, "sites": [["C", "4e", 0, 0.0094, 0.25], ["C", "4e", 0, 0.177, 0.25], ["C", "4e", 0, 0.8673, 0.25], ["C", "8f", 0.0792, 0.4074, 0.3992], ["C", "8f", 0.1663, 0.4913, 0.5593], ["C", "8f", 0.2394, 0.4373, 0.1968], ["H", "4e", 0, 0.7401, 0.25], ["H", "8f", 0.1966, 0.1258, 0.6767], ["N", "4e", 0, 0.4924, 0.25], ["N", "8f", 0.0821, 0.2497, 0.4095]], "relaxed_in": "r²SCAN+rVV10", "starting_structure": "a measured one from the Crystallography Open Database"}, "values": {"refractive_index_at_long_wavelengths": 1.85, "electronic_permittivity": 3.4, "refractive_index_at_589_nm": 1.92, "refractive_index_at_589_nm_by_polarisation": {"at 30° from c": 1.48, "along b": 2.1, "at 58° from a": 2.12}, "birefringence_at_long_wavelengths": 0.555, "birefringence_at_589_nm": 0.637, "abbe_number": 14, "onset_of_direct_absorption_at_1_per_μm_eV": 4.11, "onset_above_band_gap_eV": 0.0, "onset_of_direct_absorption_at_10_per_μm_eV": 4.19, "direct_absorption_at_589_nm_per_μm": 0, "efficiency_of_an_ideal_solar_cell_0.5_μm_thick_by_direct_absorption_percent": 0.0}, "ground_state": {"method": "r²SCAN+rVV10", "program": "dft", "energy_above_hull_meV_per_atom": 699, "magnetic_order": "none"}, "notes_on_the_results": {"notes": ["Every transition is moved up by 0.83 eV, which makes the least direct gap 4.11 eV, as in HSE06. That is also its band gap.", "The transition across r²SCAN+rVV10's least direct gap, at the zone-boundary point k = (0.5, 0.5, 0), is weak: its Kane energy 2|p|²/m is 0.86 eV, as a mean over polarisations. The first transition at that point whose mean Kane energy is 1 eV or more lies 0.47 eV higher. But absorption is strong just above that gap, so the transition across the least direct gap doesn't describe the edge.", "Some polarisation reaches 1 per μm at 4.11 eV, and at 4.29 eV all of them do, a spread of 0.18 eV. The first polarisation lies at 55° from a and the last at 27° from c, 89° apart.", "Up to 11 eV, the mean ε₂, smoothed by 0.1 eV, has peaks of 7.7 at 4.9 eV and 4.2 at 7.9 eV.", "The remaining notes are on the crystal's structure and ground state.", "Its volume ends 6% smaller than in the measured structure from which it began. The calculation leaves out thermal and zero-point expansion."]}, "run_times": {"this_property": ["HSE06 single point with band energies (30 atoms, 16 k-points, bands at 3 k-points): 24 s on 16 vCPUs (Intel Xeon).", "r²SCAN+rVV10 single point with independent-particle optics (30 atoms, 48 k-points, 12-point k-mesh for the optics, 139 bands, k·p interpolation between the k-points): 26 s on 16 vCPUs (Intel Xeon).", "r²SCAN+rVV10 single point with independent-particle optics (30 atoms, 48 k-points, 1 k-point for the optics, 46 empty bands): 24 s on 16 vCPUs (Intel Xeon).", "Together these used 20 vCPU-minutes."]}}